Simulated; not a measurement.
{"formula": "Mg3SeS2", "space_group": "Immm", "property": "point defect", "of": {"defect": "interstitial Se"}, "method": {"name": "HSE06 supercell at one k-point, with the atoms held where r²SCAN left them after a search in PBEsol, and corrected for its size", "program": "VASP 6.6.1, with our DFT code for the band gap and the permittivities, and pydefect 0.10.1 for the correction", "known_error": "This sort of defect wasn't checked systematically, but donors' levels deeper than 0.1 eV were 0.3 eV from measured ones on average, and anion vacancies' 0.5 eV."}, "notes": ["Charges from +2 to −2 were calculated, in a supercell of 54 atoms whose images lie 11.2 Å apart. There, at one mean-value k-point, away from Γ, VASP relaxed 22 defect structures with PBEsol, and then, with r²SCAN, the best at each charge that the defect held. A relaxation stops, often at its first step in the second functional, once it is predicted to gain under 4 meV more in the first or 8 meV in the second, and that gain is counted. One that runs out of steps may have up to 50 meV left. The size correction (after Kumagai and Oba) uses a static permittivity of 15.5 to 17.0 by axis.", "The remaining notes are on the crystal's structure and ground state.", "The gap in r²SCAN is typically 20 to 30% too narrow, by our tests."], "caution": "Some of these results are doubtful; see the notes after them.", "values": {"host_band_gap_eV": 3.22, "stable_charges": [2, 0], "further_charges_may_be_stable": true, "transition_levels": [{"charges": "+2/0", "above_valence_band_eV": 0.39, "below_conduction_band_eV": 2.83}]}, "structure": {"cell": {"a": 3.74, "b": 5.302, "c": 11.236}, "sites": [["Mg", "2a", 0, 0, 0], ["Mg", "4i", 0, 0, 0.3254], ["Se", "2d", 0.5, 0, 0.5], ["S", "4j", 0.5, 0, 0.1665]], "relaxed_in": "r²SCAN", "starting_structure": "a calculated one from the Alexandria database"}, "ground_state": {"method": "r²SCAN", "program": "our DFT code", "energy_above_hull_meV_per_atom": 15, "magnetic_order": "none"}, "notes_on_the_results": {"notes": ["VASP then ran HSE06 on three of the defect's structures and on the perfect cell, with the atoms held. Those are the states that were stable in r²SCAN or might become so, and the hybrid hasn't tested any other charge. The valence-band top is the perfect cell's highest level, moved by r²SCAN's step from its k-point to the true top, and the gap of 3.2 eV is HSE06's by our DFT code.", "As the Fermi level rises through the gap, the defect's charge goes from +2 to 0. (+2/0) lies 0.39 eV above the valence-band top and 2.83 eV below the conduction-band bottom. It takes more than one electron at once, but there the charge +1 lies 0.05 eV higher, so near that a negative U isn't shown. No negative state was found to be stable in the gap.", "Counting from the valence-band top, the study from r²SCAN's energies, in the same gap, has (+2/+1) at 0.35 eV; (+1/0) at 0.44 eV.", "At a charge of 0, it has 6 Mg at 2.62 to 2.92 Å and 1 S at 2.83 Å, and one S atom has moved 2.7 Å away from it. At a charge of +2, it has 1 S at 2.37 Å, 2 Se at 2.45 to 2.55 Å and 2 Mg at 2.46 to 2.62 Å, and one Mg atom has moved 0.9 Å away from it.", "Only its likeliest places were calculated, so a lower one may have been missed. At a charge of 0 it has pushed one S so far that it may have taken that atom's site, and left that atom as the interstitial. The two may then cost less apart. Only the nearest neighbours are listed, so longer bonds may be left out.", "HSE06 often makes so wide a gap too narrow, by a few tenths of an eV or, in the widest, by over 2 eV, so levels may lie further from one edge or both than is given, and one just inside the true gap may be missed."]}, "run_times": {"this_property": ["Our DFT code, r²SCAN single point (6 atoms, 72 k-points): 7 s on 4 vCPUs (AMD EPYC).", "Our DFT code, HSE06 single point with band energies (6 atoms, 72 k-points, bands at 1 k-point): 22 s on 16 vCPUs (AMD EPYC).", "Our DFT code, r²SCAN single point with band energies (6 atoms, 243 k-points, bands at 4 k-points): 10 s on 4 vCPUs (AMD EPYC).", "Our DFT code, r²SCAN DFPT Γ-point phonons, permittivity and Born charges with their ground state (6 atoms, 135 k-points, further k-points of its own for the field's response): 13 s on 16 vCPUs (AMD EPYC).", "pydefect, finite-size charge corrections, 20 runs: 2 s each on 4 vCPUs (Intel Xeon), summing to 40 s.", "Its runs, timed or not, include those on the perfect crystal, and the semilocal search for the defect's structures."]}}